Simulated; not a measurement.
{"material": "amorphous Si₈₆Al₁₄ oxynitride with 59% N", "family": "silicate glasses and oxynitrides", "design": {"base": "Si", "second": "Al", "second_percent": 14, "third": null, "third_percent": 0, "fourth": null, "fourth_percent": 0, "nitrogen": 59}, "nominal_atomic_percent": {"Al": 5.62, "N": 35.31, "O": 24.54, "Si": 34.53}, "method": "One cell of this glass, which learned potentials quenched from the melt and DFT then relaxed. One cell's values scatter about the glass's. Springs kept the hot anions from pairing. So fast a quench leaves more disorder than a real glass has, and the composition may really crystallise or unmix. VASP then calculated the cells in r²SCAN+rVV10 at one k-point, without spin. A cell counts as relaxed if no force is over 0.15 eV/Å. A learned potential proposes how the ions follow a strain or a field, and directions in which it slides are pinned. That can leave one cell's modulus a fifth too high. The moduli are Voigt's averages, an upper bound. Neighbours are counted within 1.32 times the cation's usual distance to its three nearest anions, and their means are over the cations. The mean bond length averages each kind of bond's median. The formation energy is from the elements' crystals and molecules, whose runs had their own cutoff and k-meshes, with no correction. The electrons' responses are plain r²SCAN's. The spectrum is of independent electrons on a finer mesh, with the empty bands raised by HSE06's shift. Tauc's line is fitted where α is 30,000 to 200,000 per cm, and no gap is given where it ends well below the cells' lowest transitions. The index is at 633 nm, from ε∞ in a finite field, with that spectrum's dispersion.", "check_against_measurements": {"summary": "Against measurements on dense films and bulk glasses of oxides and oxynitrides, this method's mean error, and its root-mean-square error in a change, were: density 1% low and 5% (45 cases); Young's modulus 18% low and 21% (29 cases); index 1% high and 3% (34 cases); dielectric constant κ 3% low and 37% (76 cases); Tauc gap 13% low and 23% (31 cases, and 1 with no value). Over amorphous materials of all sorts, they were 1% high and 2% for 50 bond lengths, and 1% high and 13% for 53 coordination numbers. No formation energy or thermal conductivity was compared.", "properties": {"density": {"bar": "met", "least_change_taken_as_resolved": "12%"}, "Young's modulus": {"bar": "missed, with an error in a change of 21% (23% among films), against a bar of 11% and 64% for predicting no change", "least_change_taken_as_resolved": "26%"}, "refractive index": {"bar": "missed, with an error in a change of 4.1% among films, against a bar of 3.5% and 19% for predicting no change", "least_change_taken_as_resolved": "7%"}, "dielectric constant κ": {"bar": "missed, with an error in a change of 37% (45% among films), against a bar of 15% and 90% for predicting no change", "least_change_taken_as_resolved": "45%"}, "Tauc gap": {"bar": "missed, with an error in a change of 23%, against a bar of 9% and 39% for predicting no change", "least_change_taken_as_resolved": "26%"}, "mean bond length": {"bar": "missed, with an error in a change of 2.7% among films, against a bar of 2% and 22% for predicting no change", "least_change_taken_as_resolved": "4%"}, "mean coordination number": {"bar": "missed, with an error in a change of 13% (15% among films), against a bar of 10% and 69% for predicting no change", "least_change_taken_as_resolved": "17%"}}}, "atoms_in_the_cell": {"Al": 6, "N": 36, "O": 25, "Si": 35}, "density_g_per_cm3": 2.889, "youngs_modulus_gpa": 188.664, "mean_coordination": 4.024, "mean_bond_length_angstrom": 1.727, "formation_energy_ev_per_atom": -1.781, "bulk_modulus_gpa": 129.275, "shear_modulus_gpa": 75.059, "failures": [], "structure_from_the_learned_potential": {"cubic_cell_side_angstrom": 10.569, "positions_angstrom": {"Al": [[2.173, 5.265, 9.103], [4.714, 3.873, 10.079], [3.492, 5.092, 6.852], [1.259, 1.685, 4.683], [8.022, 9.657, 6.979], [1.244, 6.312, 6.137]], "N": [[8.993, 4.488, 2.974], [1.866, 3.583, 9.993], [8.975, 9.996, 0.4], [3.398, 9.198, 9.877], [7.24, 3.911, 6.424], [5.131, 8.473, 1.734], [6.837, 6.024, 8.36], [6.543, 4.53, 4.043], [8.505, 8.561, 5.493], [1.269, 5.0, 2.52], [9.8, 6.735, 9.178], [4.394, 6.008, 3.42], [1.311, 5.865, 0.225], [5.334, 7.357, 10.169], [10.487, 6.077, 4.837], [4.507, 7.638, 7.59], [4.264, 4.266, 5.505], [1.109, 1.028, 6.383], [5.639, 1.999, 5.325], [0.107, 3.065, 4.183], [2.783, 9.36, 7.087], [7.707, 7.884, 0.675], [7.869, 8.612, 8.519], [7.847, 2.003, 0.027], [4.127, 0.303, 2.488], [3.751, 4.719, 0.919], [10.196, 7.231, 1.419], [6.179, 10.167, 10.186], [0.245, 7.691, 6.854], [4.922, 2.072, 0.135], [2.011, 0.808, 9.028], [6.428, 1.876, 8.22], [4.133, 5.121, 8.653], [4.107, 8.674, 4.409], [4.702, 3.141, 2.882], [2.909, 6.82, 5.55]], "O": [[0.085, 1.621, 0.154], [1.778, 5.032, 7.297], [2.595, 2.008, 1.64], [9.011, 9.119, 2.943], [8.578, 6.344, 6.816], [8.853, 2.022, 6.651], [2.18, 7.548, 2.726], [0.714, 9.081, 9.458], [1.312, 0.392, 3.488], [2.039, 7.173, 8.643], [0.042, 2.397, 8.321], [9.32, 1.598, 2.217], [9.476, 10.446, 7.598], [7.671, 6.987, 3.494], [6.035, 6.336, 5.826], [9.055, 4.773, 0.314], [2.912, 2.101, 4.65], [6.426, 4.252, 10.327], [6.349, 5.68, 1.803], [6.542, 9.533, 3.718], [3.967, 1.115, 7.162], [8.451, 3.76, 8.692], [6.413, 10.32, 6.641], [1.716, 10.141, 1.089], [7.975, 2.236, 4.18]], "Si": [[4.294, 2.798, 4.607], [1.058, 2.165, 9.54], [7.785, 2.796, 7.599], [4.278, 1.899, 1.716], [7.591, 5.417, 3.074], [5.243, 6.516, 8.705], [6.296, 1.352, 9.95], [6.895, 3.098, 4.961], [6.191, 7.227, 1.077], [7.663, 9.245, 10.084], [2.333, 0.487, 2.292], [7.857, 8.605, 3.954], [9.593, 7.281, 5.769], [9.2, 1.12, 0.674], [5.25, 5.386, 4.756], [3.733, 8.306, 6.08], [0.441, 7.805, 8.505], [9.114, 8.582, 1.432], [7.934, 3.729, 10.225], [2.441, 0.497, 7.329], [5.007, 9.492, 3.13], [9.237, 2.747, 3.331], [10.204, 1.256, 7.221], [4.714, 4.767, 2.281], [0.021, 4.732, 3.725], [5.573, 1.116, 6.837], [8.254, 7.0, 8.441], [10.082, 6.033, 0.122], [7.106, 5.525, 6.769], [3.297, 7.222, 3.88], [2.042, 4.37, 0.97], [4.9, 9.013, 0.071], [1.907, 10.042, 10.067], [3.221, 8.377, 8.416], [1.177, 6.622, 1.851]]}}, "structure_relaxed_by_dft": {"cubic_cell_side_angstrom": 10.56, "positions_angstrom": {"Al": [[2.168, 5.263, 9.094], [4.723, 3.878, 10.077], [3.491, 5.089, 6.848], [1.254, 1.674, 4.679], [8.001, 9.643, 6.979], [1.244, 6.305, 6.133]], "N": [[8.991, 4.49, 2.979], [1.837, 3.593, 9.992], [8.965, 9.987, 0.406], [3.392, 9.197, 9.878], [7.232, 3.909, 6.408], [5.134, 8.462, 1.736], [6.83, 6.017, 8.344], [6.53, 4.516, 4.025], [8.494, 8.564, 5.495], [1.28, 4.99, 2.519], [9.798, 6.725, 9.166], [4.395, 6.0, 3.414], [1.325, 5.884, 0.23], [5.325, 7.347, 10.162], [10.494, 6.089, 4.82], [4.507, 7.634, 7.589], [4.247, 4.255, 5.499], [1.1, 1.024, 6.382], [5.638, 1.987, 5.318], [0.117, 3.061, 4.179], [2.786, 9.356, 7.084], [7.707, 7.872, 0.67], [7.863, 8.596, 8.515], [7.841, 2.0, 0.021], [4.115, 0.296, 2.476], [3.756, 4.705, 0.925], [10.18, 7.221, 1.43], [6.176, 10.162, 10.176], [0.252, 7.691, 6.843], [4.913, 2.075, 0.127], [2.006, 0.812, 9.019], [6.425, 1.875, 8.207], [4.129, 5.108, 8.651], [4.106, 8.665, 4.405], [4.699, 3.124, 2.884], [2.916, 6.805, 5.548]], "O": [[0.081, 1.615, 0.144], [1.775, 5.025, 7.289], [2.581, 2.01, 1.639], [9.006, 9.12, 2.945], [8.577, 6.34, 6.799], [8.849, 2.038, 6.631], [2.186, 7.543, 2.721], [0.717, 9.078, 9.44], [1.303, 0.377, 3.491], [2.042, 7.164, 8.636], [0.042, 2.408, 8.306], [9.321, 1.596, 2.213], [9.44, 10.454, 7.609], [7.665, 6.991, 3.497], [6.024, 6.33, 5.818], [9.07, 4.758, 0.316], [2.914, 2.071, 4.65], [6.431, 4.261, 10.324], [6.349, 5.679, 1.807], [6.536, 9.539, 3.716], [3.958, 1.116, 7.151], [8.445, 3.766, 8.682], [6.386, 10.293, 6.652], [1.694, 10.136, 1.09], [7.974, 2.224, 4.165]], "Si": [[4.287, 2.785, 4.605], [1.053, 2.171, 9.529], [7.778, 2.802, 7.585], [4.27, 1.898, 1.71], [7.586, 5.418, 3.077], [5.235, 6.504, 8.699], [6.287, 1.353, 9.933], [6.894, 3.087, 4.948], [6.188, 7.217, 1.072], [7.657, 9.238, 10.074], [2.321, 0.485, 2.293], [7.849, 8.611, 3.959], [9.59, 7.286, 5.757], [9.19, 1.118, 0.671], [5.242, 5.371, 4.751], [3.733, 8.296, 6.08], [0.443, 7.8, 8.49], [9.107, 8.574, 1.438], [7.937, 3.723, 10.218], [2.433, 0.497, 7.322], [5.0, 9.483, 3.126], [9.24, 2.745, 3.325], [10.189, 1.262, 7.213], [4.722, 4.755, 2.283], [0.029, 4.729, 3.723], [5.566, 1.114, 6.83], [8.245, 6.986, 8.441], [10.081, 6.033, 0.122], [7.104, 5.519, 6.757], [3.302, 7.208, 3.877], [2.049, 4.372, 0.972], [4.896, 9.008, 0.073], [1.901, 10.041, 10.062], [3.221, 8.377, 8.418], [1.172, 6.617, 1.856]]}}, "run_times": ["melt and quench on the learned potential PET-MAD-S 1.6 (with VASP's single points, to correct its pressure), 6 runs (100 to 102 atoms): 3,700 to 8,572 s each on 4 vCPUs (AMD EPYC, Intel Xeon).", "r²SCAN+rVV10 relaxation in VASP, 6 runs (100 to 102 atoms): 276 to 392 s each on 16 vCPUs (AMD EPYC).", "r²SCAN response to a field in VASP, 4 runs (100 to 102 atoms): 957 to 1,283 s each on 16 vCPUs (AMD EPYC).", "r²SCAN+rVV10 force constants in VASP, 4 runs (100 to 102 atoms): 597 to 851 s each on 16 vCPUs (AMD EPYC).", "r²SCAN+rVV10 elastic constants in VASP, 6 runs (100 to 102 atoms): 480 to 1,012 s each on 16 vCPUs (AMD EPYC).", "HSE06 levels in VASP, 4 runs (100 to 102 atoms): 133 to 184 s each on 16 vCPUs (AMD EPYC).", "r²SCAN optical spectrum in VASP, 4 runs (100 to 102 atoms): 388 to 647 s each on 16 vCPUs (AMD EPYC)."]}